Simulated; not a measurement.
{"formula": "Ca2ScNi3As4", "space_group": "P-4m2", "property": "relaxed structure and formation energy", "method": {"name": "r²SCAN", "program": "dft", "known_error": "On compounds other than oxides and halides in our tests, it missed measured formation enthalpies by 0.06 eV per atom and volumes by 1.6% on average. Its competing phases and elements may have used any of our builds. Put on one zero, their energies agreed within 0.13 meV per atom in nine of ten, but about one magnetic run in fifty ended in another state."}, "notes": ["A learned potential took the relaxation's first steps, and DFT finished it. No distortion of lower symmetry was looked for, except any that an order of spins or orbitals brings, so the crystal may be unstable against one.", "The hull is built from a list of measured and predicted phases of these elements, in the same method. Most of those were relaxed by a learned potential and then loosely by DFT, which in a few left the potential's cell as it was.", "In our tests the cohesive energies of 22 transition metals missed by 0.4 eV per atom on average, and a compound carries its elements' errors in proportion.", "The states at the Fermi level are averaged over about 0.1 eV.", "A label such as Ni1 counts that element's sites, in the structure's order.", "Our list of phases has no other structure of this formula, so none was compared."], "structure": {"cell": {"a": 4.17, "c": 10.203}, "sites": [["Ca", "2g", 0, 0.5, 0.2717], ["Sc", "1a", 0, 0, 0], ["Ni", "1b", 0.5, 0.5, 0], ["Ni", "2g", 0, 0.5, 0.6099], ["As", "1c", 0.5, 0.5, 0.5], ["As", "1d", 0, 0, 0.5], ["As", "2g", 0, 0.5, 0.8464]], "relaxed_in": "r²SCAN", "before_relaxation": {"source": "a calculated one from the Alexandria database", "space_group": "P-4m2", "cell": {"a": 4.181, "c": 10.376}, "sites": [["Ca", "2g", 0, 0.5, 0.2691], ["Sc", "1a", 0, 0, 0], ["Ni", "1b", 0.5, 0.5, 0], ["Ni", "2g", 0, 0.5, 0.6145], ["As", "1c", 0.5, 0.5, 0.5], ["As", "1d", 0, 0, 0.5], ["As", "2g", 0, 0.5, 0.847]]}}, "values": {"formation_energy_eV_per_atom": -0.859, "energy_above_hull_meV_per_atom": 98, "cohesive_energy_eV_per_atom": 4.22, "band_gap_eV": 0.0, "states_at_fermi_level_per_eV_per_atom": 0.42, "unenhanced_sommerfeld_coefficient_mJ_per_K2_per_mol_of_atoms": 1.0, "density_g_per_cm3": 5.62, "volume_Å3_per_atom": 17.74, "magnetic_order": "none", "dimensions_of_bonding": 3, "is_polar": false, "nearest_neighbours_Å": {"Ni–As": 2.37, "Sc–As": 2.61, "Ca–As": 3.13}, "neighbours": {"Ca": "8 As (4 at 3.13 and 4 at 3.19 Å) and 4 Ni at 3.19 Å", "Sc": "4 As at 2.61 Å and 4 Ni at 2.95 Å [ScAs₄ tetrahedron]", "Ni1": "4 As at 2.61 Å and 4 Sc at 2.95 Å [NiAs₄ tetrahedron]", "Ni2": "5 As (4 at 2.37 and 1 at 2.41 Å) [distorted NiAs₅ square pyramid]", "As1 and As2": "4 Ni at 2.37 Å and 4 Ca at 3.13 Å", "As3": "3 Ni (1 at 2.41 and 2 at 2.61 Å), 2 Sc at 2.61 Å and 4 Ca at 3.19 Å"}, "shortest_distances_of_other_pairs_Å": {"Ca–Sc": 3.47, "Ni–Ni": 3.7}, "lowest_mixture_of_other_formulas": [{"formula": "CaNi3As2", "space_group": "C2/m", "share_of_atoms": 0.6, "formation_energy_eV_per_atom": -0.635, "structure_is_from": "Alexandria"}, {"formula": "CaAs", "space_group": "P-62m", "share_of_atoms": 0.2, "formation_energy_eV_per_atom": -1.288, "structure_is_from": "the Materials Project"}, {"formula": "ScAs", "space_group": "Fm-3m", "share_of_atoms": 0.2, "formation_energy_eV_per_atom": -1.593, "structure_is_from": "the Materials Project"}], "energy_above_that_mixture_meV_per_atom": 98}, "notes_on_the_results": {"notes": ["Through its 8 As, Ca shares faces with 4 Ca and 5 Ni, edges with 4 Ca, 2 Sc and 2 Ni, and corners with 4 Ca, 4 Sc and 8 Ni. Through its 4 As, Sc shares edges with 4 Ca and 4 Ni, and corners with 8 Ca, 4 Sc (Sc–As–Sc 106°) and 4 Ni. Through its 4 As, Ni1 shares edges with 4 Ca and 4 Sc, and corners with 8 Ca and 8 Ni (Ni–As–Ni 106 to 127°). Through its 5 As, Ni2 shares faces with 5 Ca, edges with 4 Ni, and corners with 4 Ca, 2 Sc and 6 Ni (Ni–As–Ni 123 to 127°).", "The formation energy is relative to fcc Ca, hcp Sc (ferromagnetic in r²SCAN, unlike the real metal; the moments lower that metal by about 40 meV per Sc atom), ferromagnetic fcc Ni and black As (not its usual form).", "No lower state came from starting with parallel or opposed spins."]}, "run_times": {"relaxation_and_ground_state": ["The learned potential PET-OMat, first guess at the structure, which DFT may not use (10 atoms): 8 s on 4 vCPUs (Intel Xeon).", "r²SCAN single point, 9 runs (10 atoms): from 8 s (216 k-points, light settings) to 31 s (196 k-points, spin-polarised, light settings) on 4 vCPUs (AMD EPYC), summing to 2.8 min.", "r²SCAN single point, 3 runs (20 atoms, spin-polarised, light settings): from 28 s (98 k-points) to 36 s (108 k-points) on 16 vCPUs (AMD EPYC), summing to 96 s.", "r²SCAN relaxation (10 atoms, 256 k-points, 4 steps): 12 s on 16 vCPUs (AMD EPYC).", "r²SCAN single point with band energies (10 atoms, 256 k-points, bands at 126 k-points): 20 s on 16 vCPUs (AMD EPYC).", "Together these used 46 vCPU-minutes."]}}